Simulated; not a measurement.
{"formula": "Ta4Nb2W3", "space_group": "P-3m1", "property": "Bader charges", "method": {"name": "r²SCAN, with Bader's analysis of the density", "program": "our DFT code", "known_error": "In our tests on over 100 crystals, our DFT code's and VASP's mean charges of an element differed by 0.01 e in the median, and by about 0.3 e at most, in perchlorates, where our DFT code's match a calculation with all the electrons."}, "notes": ["Sites are numbered by element in the order of the structure's list, and are given only where an element's atoms differ by 0.05 e or more.", "A Bader charge is not an oxidation state: in a salt it's usually smaller, and in an alloy it also counts how the atoms share the space.", "Our own script averages the atoms' charges, and gives any maximum of the density on a bond between two like atoms of a non-metal or metalloid to those atoms.", "Electrons between the atoms, as in an electride, count as an atom's unless the density has a maximum there.", "The values leave out spin–orbit coupling."], "values": {"mean_charges_e": {"Ta": 0.41, "Nb": 0.35, "W": -0.78}, "charges_of_unlike_sites_e": {"Ta1": 0.43, "Ta2": 0.38, "W1": -1.05, "W2": -0.64}, "mean_basin_volumes_Å3": {"Ta": 16.1, "Nb": 15.5, "W": 19.6}}, "structure": {"cell": {"a": 4.61, "c": 8.391}, "sites": [["Ta", "2c", 0, 0, 0.3316], ["Ta", "2d", "1/3", "2/3", 0.112], ["Nb", "2d", "1/3", "2/3", 0.7743], ["W", "1a", 0, 0, 0], ["W", "2d", "1/3", "2/3", 0.4499]], "relaxed_in": "r²SCAN", "starting_structure": "a calculated one from the Alexandria database"}, "ground_state": {"method": "r²SCAN", "program": "our DFT code", "energy_above_hull_meV_per_atom": 16, "magnetic_order": "none"}, "run_times": {"this_property": ["Our DFT code, r²SCAN single point with Bader charges (9 atoms, 726 k-points): 55 s on 4 vCPUs (AMD EPYC)."]}}